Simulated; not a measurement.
{"formula": "Eu9MgB20O41S2", "space_group": "P6_3/m", "property": "a calculation that gave no result", "of": "relaxed structure and ground state", "method": {"name": "vdW-DF3-opt2", "program": "VASP 6.6.1", "in_general": "The crystal is relaxed with density functional theory in VASP, a plane-wave PAW code, using vdW-DF3-opt2, a nonlocal van der Waals functional, with spin. DFT starts from a learned potential's guess (PET-MAD or PET-OMat) where that lies near the starting structure, and from the starting structure too where the guess goes far. A few collinear magnetic orders are tried wherever a moment survives, and the relaxation keeps the starting symmetry unless such an order lowers it. All this is at 0 K, for perfectly ordered crystals, without zero-point energy, spin–orbit coupling or a Hubbard U. VASP gives the energies, forces and stresses, and our own optimiser moves the atoms and the cell, with the stress corrected for the finite cutoff."}, "notes": ["Its times may leave out other runs that it had begun."], "structure": {"relaxed_in": null, "starting_structure": "a measured one from the Crystallography Open Database", "before_relaxation": {"space_group": "P6_3/m", "cell": {"a": 8.271, "c": 24.919}, "sites": [["Eu", "6h", 0.0898, 0.3155, 0.25], ["Eu", "12i", 0.1081, 0.7729, 0.6038], ["Mg", "2b", 0, 0, 0], ["B", "4f", "1/3", "2/3", 0.5313], ["B", "12i", 0.1357, 0.5019, 0.6999], ["B", "12i", 0.1386, 0.7328, 0.0377], ["B", "12i", 0.1447, 0.628, 0.1318], ["O", "4f", "1/3", "2/3", 0.5886], ["O", "6h", 0.4254, 0.3911, 0.25], ["O", "12i", 0.0259, 0.3968, 0.6538], ["O", "12i", 0.0858, 0.8592, 0.0527], ["O", "12i", 0.1127, 0.5926, 0.0728], ["O", "12i", 0.1796, 0.6971, 0.6939], ["O", "12i", 0.1845, 0.4806, 0.1484], ["O", "12i", 0.2042, 0.734, 0.5132], ["S", "4e", 0, 0, 0.1711]]}}, "notes_on_the_results": {"notes": ["It was stopped before it finished."]}, "run_times": {"this_calculation": ["The learned potential PET-OMat, first guess at the structure, which DFT may not use (146 atoms): 31 s on 4 vCPUs (AMD EPYC).", "VASP, vdW-DF3-opt2 single point (146 atoms, 9 k-points, spin-polarised, light settings): 2.3 h on 32 vCPUs (AMD EPYC).", "The learned potential PET-OMat, finite-difference Hessian to precondition DFT's relaxation (146 atoms): 57 s on 4 vCPUs (AMD EPYC).", "VASP, vdW-DF3-opt2 relaxation, unfinished (146 atoms, 32 k-points, spin-polarised): 5.0 h on 32 vCPUs (AMD EPYC).", "VASP, vdW-DF3-opt2 single point, unfinished (146 atoms, 9 k-points, spin-polarised, light settings): 10 h on 32 vCPUs (AMD EPYC).", "Together these used 555 vCPU-hours."]}}